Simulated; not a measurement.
{"formula": "AgAlO2", "space_group": "Pna2_1", "property": "large polarons", "method": {"name": "r²SCAN, by Fröhlich's model and Feynman's solution of it, from the band masses, the Born charges and the vibrations at Γ", "program": "dft", "known_error": "In our tests on six simple semiconductors and halides, the electrons' coupling lay within 20% of the value that follows from measurements in five (listed by Devreese, arXiv:cond-mat/0004497) and was half of it in CuCl (whose measured phonon we took from memory), and holes, edges of d or f bands and compounds of Pb, Bi or Po weren't tested."}, "notes": ["Masses are in electron masses, at the polar phonons' energy from each band edge, and α is the Fröhlich coupling. The model leaves out short-range forces, which can trap a carrier whatever its α.", "Here k is in the reciprocal vectors of the cell that is given.", "The remaining notes are on the crystal's structure and ground state.", "A real form can lie above another if it is made at high pressure or temperature. DFT can also misrank two forms, as r²SCAN puts rutile above anatase, and hcp Co above bcc.", "r²SCAN puts Cu's and Ag's filled d levels too high, so such a compound's gap is typically 0.8 to 1.5 eV too narrow, and can close."], "caution": "Some of these results are doubtful; see the notes after them.", "values": {"electron_frohlich_coupling": 1.59, "electron_polaron_binding_meV": 82, "electron_polaron_mass_m_e": 0.52, "hole_frohlich_coupling": 4.3, "hole_polaron_binding_meV": 230, "hole_polaron_mass_m_e": 8.7, "mean_longitudinal_polar_phonon_meV": 51}, "structure": {"cell": {"a": 5.394, "b": 6.969, "c": 5.418}, "sites": [["Ag", "4a", 0.0534, 0.1351, 0], ["Al", "4a", 0.0644, 0.6246, -0.0004], ["O", "4a", 0.0313, 0.5682, 0.3142], ["O", "4a", 0.1216, 0.1735, 0.4353]], "relaxed_in": "r²SCAN", "starting_structure": "a measured one from the Crystallography Open Database"}, "ground_state": {"method": "r²SCAN", "program": "dft", "energy_above_hull_meV_per_atom": 83, "magnetic_order": "none"}, "notes_on_the_results": {"notes": ["ε∞ is 3.86 and ε₀ is 8.84, and 1/ε∞ − 1/ε₀, as a mean over directions, is 0.146. The longitudinal polar modes that screen most lie between 17 and 112 meV. One mean stands for them only roughly.", "Electrons, at Γ: the conductivity mass is 0.39, and α uses ⟨√m⟩² = 0.39. Summed over the polar modes, α is 1.59, and with a mean phonon of 50 meV the length √(ħ/2mω) is 13.9 Å. The polaron is bound by 82.2 meV, and its mass is 0.52.", "Holes, at the zone-boundary point k = (0, 0.5, 0.5): the conductivity mass is 2.7, and α uses ⟨√m⟩² = 2.8, over 2 bands. Summed over the polar modes, α is 4.30, and with a mean phonon of 50 meV the length √(ħ/2mω) is 5.2 Å. The polaron is bound by 230 meV, and its mass is 8.7. The bands' mixing, which is left out, would make the polaron heavier. By direction and band, the masses run from about 1.4 to 5.3 or more, so one mass stands for them only roughly. So heavy a carrier, with so short a length, may really be a small polaron, which this model doesn't describe.", "With so narrow a calculated gap, ε∞ and a light band's mass can be far off, and the polarons' values with them.", "The remaining notes are on the crystal's structure and ground state.", "The crystal lies 83 meV per atom above another structure of this formula, a measured one (COD 1509232) in space group P6_3/mmc."]}, "run_times": {"this_property": ["r²SCAN DFPT Γ-point phonons, permittivity and Born charges with their ground state (16 atoms, 96 k-points, 384-point k-mesh for the field's response in a reduced basis): 14 min on 16 vCPUs (AMD EPYC).", "r²SCAN single point with band energies, 2 runs (16 atoms, 54 k-points, bands at 56 k-points): 14 to 15 s each on 4 vCPUs (AMD EPYC).", "Together these used 3.9 vCPU-hours."]}}